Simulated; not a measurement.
{"formula": "Na4Pt3TiO8", "space_group": "C2/m", "property": "relaxed structure and formation energy", "method": {"name": "r²SCAN", "program": "dft", "known_error": "On oxides and halides in our tests, it missed measured formation enthalpies by 0.07 eV per atom and volumes by 1% on average. Its competing phases and elements may have used any of our builds. Put on one zero, their energies agreed within 0.13 meV per atom in nine of ten, but about one magnetic run in fifty ended in another state."}, "notes": ["A learned potential took the relaxation's first steps, and DFT finished it. No distortion of lower symmetry was looked for, except any that an order of spins or orbitals brings, so the crystal may be unstable against one.", "The values with spin–orbit coupling rest on a further run, with no atom moved. All the others leave it out.", "The hull is built from a list of measured and predicted phases of these elements, in the same method. Most of those were relaxed by a learned potential and then loosely by DFT, which in a few left the potential's cell as it was.", "In our tests the cohesive energies of 22 transition metals missed by 0.4 eV per atom on average, and a compound carries its elements' errors in proportion.", "A label such as Na1 counts that element's sites, in the structure's order.", "The formation energy is relative to bcc Na, fcc Pt, ω-Ti (lower in r²SCAN than its usual form) and O₂ molecules.", "Our list of phases has no other structure of this formula, so none was compared."], "caution": "Some of these results are doubtful; see the notes after them.", "structure": {"cell": {"a": 11.899, "b": 5.984, "c": 6.011, "beta": 114.91}, "sites": [["Na", "2a", 0, 0, 0], ["Na", "2b", 0, 0.5, 0], ["Na", "4f", 0.25, 0.25, 0.5], ["Pt", "2c", 0, 0, 0.5], ["Pt", "4e", 0.25, 0.25, 0], ["Ti", "2d", 0, 0.5, 0.5], ["O", "4i", 0.1839, 0, 0.7488], ["O", "4i", 0.3163, 0, 0.2503], ["O", "8j", 0.0395, 0.2603, 0.3245]], "relaxed_in": "r²SCAN", "before_relaxation": {"source": "a calculated one from the Alexandria database", "space_group": "C2/m", "cell": {"a": 12.117, "b": 6.055, "c": 6.108, "beta": 115.05}, "sites": [["Na", "2a", 0, 0, 0], ["Na", "2b", 0, 0.5, 0], ["Na", "4f", 0.25, 0.25, 0.5], ["Pt", "2c", 0, 0, 0.5], ["Pt", "4e", 0.25, 0.25, 0], ["Ti", "2d", 0, 0.5, 0.5], ["O", "4i", 0.1843, 0, 0.7517], ["O", "4i", 0.3166, 0, 0.2488], ["O", "8j", 0.04, 0.2614, 0.3268]]}}, "values": {"formation_energy_eV_per_atom": -1.575, "energy_above_hull_meV_per_atom": 88, "cohesive_energy_eV_per_atom": 4.62, "band_gap_eV": 1.04, "density_g_per_cm3": 7.3, "volume_Å3_per_atom": 12.13, "magnetic_order": "none", "formation_energy_with_spin_orbit_eV_per_atom": -1.577, "band_gap_with_spin_orbit_eV": 1.02, "dimensions_of_bonding": 3, "is_polar": false, "nearest_neighbours_Å": {"Ti–O": 1.95, "Pt–O": 2.03, "Na–O": 2.27}, "neighbours": {"Na1": "4 O at 2.38 Å [NaO₄ square, angles 82 to 98°; 2 more O at 3.14 Å]", "Na2": "4 O at 2.30 Å [NaO₄ square, angles 77 to 103°]", "Na3": "6 O (2 at 2.27 and 4 at 2.47 Å)", "Pt1": "6 O (4 at 2.04 and 2 at 2.07 Å) [PtO₆ octahedron, angles 81 to 99°]", "Pt2": "4 O at 2.03 Å [PtO₄ square, angles 85 to 95°]", "Ti": "6 O (4 at 1.95 and 2 at 2.07 Å) [TiO₆ octahedron, angles 85 to 95°]", "O1": "3 Pt (2 at 2.03 and 1 at 2.07 Å) and 2 Na at 2.47 Å", "O2": "2 Pt at 2.03 Å, 1 Ti at 2.07 Å and 2 Na at 2.47 Å", "O3": "1 Ti at 1.95 Å, 1 Pt at 2.04 Å and 3 Na (1 at 2.27, 1 at 2.30 and 1 at 2.38 Å)"}, "shortest_distances_of_other_pairs_Å": {"Na–Na": 2.99, "Pt–Pt": 2.99, "Pt–Ti": 2.99, "Na–Pt": 3.01, "Na–Ti": 3.01}, "lowest_mixture_of_other_formulas": [{"formula": "NaPt3O4", "space_group": "Pm-3n", "share_of_atoms": 0.4, "formation_energy_eV_per_atom": -0.91, "structure_is_from": "the Materials Project"}, {"formula": "Na2TiO3", "space_group": "C2/c", "share_of_atoms": 0.375, "formation_energy_eV_per_atom": -2.663, "structure_is_from": "Alexandria"}, {"formula": "Na2PtO3", "space_group": "Fddd", "share_of_atoms": 0.225, "formation_energy_eV_per_atom": -1.335, "structure_is_from": "the Materials Project"}], "energy_above_that_mixture_meV_per_atom": 88}, "notes_on_the_results": {"notes": ["Through its 4 O, Na1 shares edges with 2 Na and 2 Pt, and corners with 4 Na (Na–O–Na 99°) and 4 Ti. Through its 4 O, Na2 shares edges with 2 Na and 2 Ti, and corners with 4 Na (Na–O–Na 102°) and 4 Pt. Through its 6 O, Na3 shares edges with 2 Na, 4 Pt and 2 Ti, and corners with 4 Na (Na–O–Na 99 to 102°) and 4 Pt. Through its 6 O, Pt1 shares edges with 6 Na and 2 Ti, and corners with 4 Na and 4 Pt (Pt–O–Pt 120°). Through its 4 O, Pt2 shares edges with 2 Na and 2 Pt, and corners with 4 Na, 2 Pt (Pt–O–Pt 120°) and 2 Ti. Through its 6 O, Ti shares edges with 6 Na and 2 Pt, and corners with 4 Na and 4 Pt.", "No moments survive from a start with parallel spins.", "Whether the band gap is direct is left open, since the calculated cell is nearly 2 copies of a smaller one, whose bands it folds together.", "In our tests on compounds of Rh, Ir, Pd, Pt or Au with oxygen or a halogen, so narrow a gap in r²SCAN was typically 45 to 65% narrower than HSE06's, which may itself be too wide."]}, "run_times": {"relaxation_and_ground_state": ["The learned potential PET-MAD, first guess at the structure, which DFT may not use (16 atoms): 13 s on 4 vCPUs (Intel Xeon).", "r²SCAN single point, 2 runs (16 atoms): 11 s (48 k-points, spin-polarised) and 13 s (32 k-points) on 4 vCPUs (Intel Xeon).", "r²SCAN single point (16 atoms, 240 k-points): 14 s on 16 vCPUs (Intel Xeon).", "r²SCAN relaxation (16 atoms, 48 k-points, 5 steps): 6 s on 16 vCPUs (AMD EPYC).", "r²SCAN single point with band energies (16 atoms, 48 k-points, bands at 86 k-points): 12 s on 16 vCPUs (Intel Xeon).", "r²SCAN single point with band energies (16 atoms, 48 k-points, bands at 10 k-points): 22 s on 4 vCPUs (Intel Xeon).", "r²SCAN+SOC single point with band energies (16 atoms, 32 k-points, bands at 11 k-points): 19 s on 16 vCPUs (Intel Xeon).", "Together these used 18 vCPU-minutes."]}}